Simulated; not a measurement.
{"material": "amorphous SiO₂/largely crystalline HfO₂ with an oxide layer of 50% Eu and 50% La", "family": "dipole layers between amorphous silica and largely crystalline hafnia", "design": {"dopant": "La", "codopant": "Eu", "share": 50}, "added_cations_1e14_per_cm2": {"Eu": 3.63, "La": 3.63}, "method": "Learned potentials made this structure. NEP89 quenched the two films, and PET-MAD relaxed them, and then, with every mass set to 25 u, melted the middle of the stack at 5000 K, held it at 3200 K for 4.5 ps, cooled it to 1400 K in 9 ps and then to 100 K, and relaxed it. r²SCAN in VASP at 420 eV (PAW, Γ point, dipole correction) then relaxed it for up to 12 steps, towards 0.12 eV/Å. Atoms tagged 0 stayed where the potentials put them, and those tagged 2 moved as one body. A threshold shift is the vacuum step of a blank, which is the same stack with a layer of HfO₂, less this stack's. The learned potential is poor for open 4f shells, so it melted Y in place of Eu, and only the DFT relaxation tells the two apart. There Eu is trivalent, with its 4f electrons held in the core, so their levels are left out of the gap. Our DFT code has no PAW file of Eu, Gd or Yb with 4f in the core, so VASP calculated these cells. The undoped ones are our DFT code's.", "check_against_measurements": "This method missed its check: for six elements, differences between mean shifts were 0.32 V off, where 0.25 was allowed and predicting no change gives 0.44. That supports a large change's direction, and not its size. The other quantities are unchecked. No measured shift was compared for Eu.", "limits": "There is no silicon channel, gate metal or fixed charge, and the layer was put at the interface by hand. The potentials have no explicit long-range electrostatics. PET-MAD's energies favour large dipoles more than r²SCAN's do, so it probably exaggerates differences between layers. The slab's free faces can set its gap. The melt's height is fixed by an assumed volume for each oxide, which the added thickness mostly repeats.", "note": "This is one small glass. Its step scatters from glass to glass by 0.6 to 1.2 V, depending on the layer, so only the mean of many is a prediction. A state's shares are of its weight inside VASP's PAW spheres, and another division would give other shares.", "zero_of_the_shifts": "The blank only adds HfO₂ to HfO₂, which should shift nothing, yet its vacuum step lies 0.26 ± 0.05 V from that of the stack with no layer, for an unknown cause. So the zero of these shifts is unsure by about that much, and those from the blank were mostly more negative than the measured ones.", "threshold_shift_of_all_cells_V": {"mean": -0.536, "standard_error": 0.068, "cells": 127, "mean_from_the_stack_with_no_layer": -0.275}, "r2SCAN": {"vacuum_step_hafnia_less_silica_eV": -1.945, "slab_gap_eV": 3.749, "highest_filled_state_shares": {"O": 0.97, "Si": 0.01, "Hf": 0.0, "Eu": 0.0, "La": 0.02}, "lowest_empty_state_shares": {"O": 0.14, "Si": 0.0, "Hf": 0.86, "Eu": 0.0, "La": 0.0}, "threshold_shift_V": 0.843, "largest_force_left_eV_per_angstrom": 0.496, "dopants": {"Eu": {"effective_coordination_number": 6.2, "oxygen_bond_angstrom": 2.358, "share_of_its_oxygens_on_Si": 0.48, "share_of_its_oxygens_on_Hf": 0.65}, "La": {"effective_coordination_number": 5.53, "oxygen_bond_angstrom": 2.429, "share_of_its_oxygens_on_Si": 0.78, "share_of_its_oxygens_on_Hf": 0.28}}, "Si_O_Si_bridges": 39, "oxygens_on_one_Si": 18, "O_O_bonds": 0}, "structure_from_the_learned_potentials": {"cell_angstrom": [10.5, 10.5, 29.0], "elements": "O Si O Si O O Si Si O Si O Si O O O O Si O O O O Si Si O O O Si O O O O O Si O O O O Si O O O O Si O O Si Si Si O O O Si O O Si O O O O O O Si Si O O O O O Si Si Si Si O O O O O Hf O Hf O Hf O O O O Hf O O O Hf O O O Hf Hf O O O O O Hf O O O Hf O O O O O Hf Hf Hf Hf Hf Hf O O Hf O O O O Hf Hf O Hf O O Hf O Hf O O O O Hf Hf Hf O O O O O O Eu La La O Eu Eu La O O O La O O O O O Eu O", "tags": "11000111100000111010100001100110101010001001010000001100100111111111110012121112111122121221121111122122122212211212212221221212222211112212121111111111111111111111", "positions_angstrom": [[3.469, 0.027, 13.626], [7.466, 2.747, 11.12], [5.775, 4.204, 5.416], [0.482, 7.724, 6.06], [7.397, 4.171, 7.426], [2.958, 3.743, 9.866], [6.733, 10.268, 11.308], [3.749, 6.875, 16.998], [7.1, 2.752, 9.554], [7.151, 4.893, 5.98], [1.87, 5.605, 8.295], [2.647, 4.184, 8.306], [4.549, 8.046, 6.318], [10.038, 4.964, 7.291], [9.092, 2.68, 11.539], [5.984, 6.077, 11.003], [5.791, 7.075, 9.767], [0.224, 9.252, 5.515], [7.329, 7.758, 9.71], [6.677, 8.81, 7.43], [7.009, 1.332, 11.775], [1.114, 0.074, 5.968], [10.056, 5.0, 5.66], [2.691, 8.866, 8.221], [0.391, 0.531, 7.336], [1.668, 5.013, 15.093], [2.649, 3.204, 11.376], [0.072, 7.45, 7.635], [1.223, 1.496, 5.187], [10.144, 5.956, 9.767], [10.496, 0.368, 11.8], [8.544, 4.627, 5.156], [2.952, 8.657, 9.866], [0.797, 4.043, 5.18], [3.601, 1.911, 11.749], [3.434, 2.932, 5.471], [6.83, 10.252, 9.676], [5.918, 7.465, 6.949], [4.088, 4.281, 7.57], [10.306, 6.548, 5.178], [1.752, 7.836, 10.503], [8.363, 1.619, 7.521], [0.286, 5.98, 8.316], [2.703, 4.313, 12.583], [2.669, 10.062, 6.021], [6.947, 5.562, 12.23], [9.507, 0.617, 8.144], [7.537, 9.067, 8.776], [5.611, 6.534, 8.241], [2.092, 7.518, 6.008], [8.942, 9.605, 8.248], [4.738, 3.371, 6.374], [1.085, 2.742, 11.287], [9.955, 1.382, 9.483], [7.131, 2.637, 7.911], [1.788, 3.089, 7.433], [6.826, 3.916, 12.018], [5.706, 2.26, 7.144], [6.842, 6.506, 6.012], [8.53, 5.829, 12.279], [5.254, 10.051, 11.952], [10.388, 1.719, 10.974], [8.501, 9.257, 15.57], [7.859, 9.382, 11.999], [4.998, 6.653, 16.01], [9.623, 8.616, 14.605], [4.497, 8.021, 10.038], [3.013, 10.071, 10.762], [3.762, 0.29, 12.022], [2.212, 5.574, 13.597], [1.808, 2.898, 5.796], [3.081, 8.616, 6.656], [0.042, 2.004, 14.453], [1.982, 8.942, 23.84], [0.198, 5.427, 17.966], [5.482, 8.94, 23.836], [2.317, 7.449, 16.557], [0.301, 6.674, 19.663], [9.051, 5.265, 20.129], [3.733, 2.543, 23.402], [1.969, 0.192, 20.183], [3.786, 1.501, 19.734], [4.18, 7.857, 18.32], [5.476, 5.732, 20.165], [3.735, 4.012, 22.012], [7.235, 4.011, 22.021], [7.172, 1.47, 16.13], [1.991, 6.499, 23.785], [8.315, 8.293, 16.823], [0.232, 4.015, 22.024], [7.232, 2.538, 23.407], [9.103, 0.278, 16.023], [2.026, 7.76, 19.8], [8.982, 6.498, 23.792], [3.545, 6.391, 19.788], [0.385, 1.551, 19.669], [0.082, 8.088, 18.054], [6.837, 8.308, 18.959], [0.026, 2.786, 17.566], [1.986, 3.691, 23.832], [7.237, 1.286, 21.821], [5.443, 9.545, 18.137], [3.741, 6.54, 21.826], [0.225, 1.289, 21.826], [7.143, 0.235, 17.982], [5.485, 5.13, 22.309], [0.23, 9.261, 22.027], [7.236, 6.539, 21.83], [9.058, 7.768, 19.995], [3.731, 9.26, 22.02], [8.981, 3.69, 23.84], [9.069, 4.093, 18.367], [3.608, 0.558, 15.625], [3.734, 7.792, 23.413], [0.51, 1.254, 16.221], [0.232, 7.794, 23.42], [8.983, 5.13, 22.316], [1.937, 5.27, 20.197], [5.484, 1.246, 23.772], [7.233, 7.791, 23.416], [3.732, 1.286, 21.821], [5.445, 0.001, 20.074], [7.235, 9.258, 22.022], [5.484, 6.496, 23.786], [8.884, 9.207, 18.637], [0.231, 2.542, 23.41], [7.801, 2.771, 14.798], [5.484, 10.374, 22.303], [0.235, 6.541, 21.835], [8.981, 8.942, 23.844], [1.981, 10.378, 22.309], [5.48, 3.688, 23.833], [7.31, 6.527, 19.707], [4.732, 9.39, 16.135], [2.384, 2.186, 16.177], [9.044, 2.633, 19.795], [1.981, 1.25, 23.777], [8.981, 10.378, 22.31], [7.214, 1.577, 19.63], [1.986, 5.131, 22.31], [3.529, 5.482, 17.868], [8.979, 1.248, 23.783], [2.125, 2.6, 19.223], [5.471, 2.557, 19.648], [1.768, 10.195, 16.106], [7.576, 2.793, 17.642], [1.96, 9.306, 18.203], [9.88, 4.175, 13.693], [10.176, 7.457, 11.392], [3.307, 6.746, 13.671], [4.955, 7.932, 14.214], [1.941, 3.999, 17.296], [8.936, 0.553, 13.384], [7.574, 5.476, 18.0], [6.303, 6.12, 13.635], [8.831, 0.096, 20.153], [6.88, 4.962, 15.762], [9.089, 5.378, 15.5], [7.156, 9.896, 14.903], [5.261, 1.7, 15.87], [3.777, 0.316, 18.067], [0.112, 0.206, 18.223], [0.093, 6.954, 16.042], [0.752, 6.074, 13.021]]}, "structure_after_r2SCAN": {"cell_angstrom": [10.5, 10.5, 29.0], "elements": "O Si O Si O O Si Si O Si O Si O O O O Si O O O O Si Si O O O Si O O O O O Si O O O O Si O O O O Si O O Si Si Si O O O Si O O Si O O O O O O Si Si O O O O O Si Si Si Si O O O O O Hf O Hf O Hf O O O O Hf O O O Hf O O O Hf Hf O O O O O Hf O O O Hf O O O O O Hf Hf Hf Hf Hf Hf O O Hf O O O O Hf Hf O Hf O O Hf O Hf O O O O Hf Hf Hf O O O O O O Eu La La O Eu Eu La O O O La O O O O O Eu O", "tags": "11000111100000111010100001100110101010001001010000001100100111111111110012121112111122121221121111122122122212211212212221221212222211112212121111111111111111111111", "positions_angstrom": [[3.324, -0.094, 13.506], [7.428, 2.646, 11.105], [5.775, 4.204, 5.416], [0.482, 7.724, 6.06], [7.397, 4.171, 7.426], [2.913, 3.686, 9.844], [6.613, 10.208, 11.226], [3.694, 6.536, 16.737], [7.088, 2.726, 9.546], [7.151, 4.893, 5.98], [1.87, 5.605, 8.295], [2.647, 4.184, 8.306], [4.549, 8.046, 6.318], [10.038, 4.964, 7.291], [9.048, 2.484, 11.534], [6.025, 5.994, 10.936], [5.787, 7.055, 9.758], [0.224, 9.252, 5.515], [7.314, 7.761, 9.703], [6.677, 8.81, 7.43], [6.883, 1.257, 11.728], [1.114, 0.074, 5.968], [10.056, 5.0, 5.66], [2.691, 8.866, 8.221], [0.391, 0.531, 7.336], [1.68, 4.735, 14.973], [2.61, 3.124, 11.328], [0.072, 7.45, 7.635], [1.223, 1.496, 5.187], [10.155, 5.958, 9.771], [10.466, 0.189, 11.696], [8.544, 4.627, 5.156], [2.925, 8.604, 9.844], [0.797, 4.043, 5.18], [3.574, 1.856, 11.706], [3.434, 2.932, 5.471], [6.755, 10.255, 9.606], [5.918, 7.465, 6.949], [4.088, 4.281, 7.57], [10.306, 6.548, 5.178], [1.711, 7.831, 10.51], [8.363, 1.619, 7.521], [0.286, 5.98, 8.316], [2.615, 4.248, 12.497], [2.669, 10.062, 6.021], [7.013, 5.471, 12.124], [9.507, 0.617, 8.144], [7.537, 9.067, 8.776], [5.611, 6.534, 8.241], [2.092, 7.518, 6.008], [8.942, 9.605, 8.248], [4.738, 3.371, 6.374], [1.047, 2.632, 11.31], [9.981, 1.399, 9.445], [7.131, 2.637, 7.911], [1.788, 3.089, 7.433], [6.828, 3.823, 12.014], [5.706, 2.26, 7.144], [6.842, 6.506, 6.012], [8.596, 5.685, 12.135], [5.158, 9.976, 11.894], [10.39, 1.582, 10.948], [8.384, 8.939, 15.228], [7.735, 9.292, 11.878], [4.995, 6.382, 15.814], [9.472, 8.367, 14.185], [4.46, 7.947, 10.07], [2.97, 10.062, 10.646], [3.676, 0.226, 11.945], [2.2, 5.468, 13.559], [1.808, 2.898, 5.796], [3.081, 8.616, 6.656], [-0.028, 1.777, 14.298], [1.819, 8.507, 23.521], [-0.009, 5.033, 17.725], [5.319, 8.504, 23.517], [2.246, 7.102, 16.333], [0.132, 6.27, 19.373], [8.863, 4.841, 19.85], [3.57, 2.107, 23.083], [1.812, -0.221, 19.895], [3.637, 1.094, 19.453], [4.053, 7.502, 18.107], [5.325, 5.31, 19.873], [3.572, 3.577, 21.692], [7.071, 3.575, 21.701], [6.995, 1.088, 15.909], [1.828, 6.064, 23.466], [8.299, 7.93, 16.457], [0.069, 3.58, 21.705], [7.068, 2.102, 23.088], [8.976, -0.049, 15.717], [1.863, 7.311, 19.552], [8.818, 6.063, 23.473], [3.396, 5.986, 19.492], [0.227, 1.144, 19.379], [-0.068, 7.682, 17.818], [6.726, 7.863, 18.575], [-0.12, 2.364, 17.428], [1.823, 3.255, 23.513], [7.073, 0.85, 21.502], [5.31, 9.152, 17.906], [3.577, 6.105, 21.507], [0.061, 0.854, 21.507], [7.01, -0.186, 17.707], [5.322, 4.694, 21.989], [0.067, 8.825, 21.707], [7.072, 6.103, 21.51], [8.877, 7.33, 19.701], [3.568, 8.825, 21.7], [8.817, 3.254, 23.521], [8.914, 3.68, 18.124], [3.456, 0.287, 15.509], [3.57, 7.356, 23.094], [0.371, 0.914, 16.02], [0.069, 7.358, 23.101], [8.819, 4.695, 21.997], [1.803, 4.83, 19.853], [5.32, 0.811, 23.453], [7.069, 7.355, 23.097], [3.568, 0.85, 21.501], [5.253, -0.467, 19.798], [7.071, 8.822, 21.703], [5.32, 6.061, 23.467], [8.73, 8.768, 18.345], [0.068, 2.107, 23.091], [7.653, 2.358, 14.592], [5.32, 9.939, 21.984], [0.071, 6.106, 21.515], [8.817, 8.506, 23.525], [1.818, 9.942, 21.99], [5.316, 3.253, 23.514], [7.147, 6.1, 19.392], [4.619, 9.096, 15.93], [2.229, 1.837, 16.033], [8.894, 2.222, 19.572], [1.817, 0.815, 23.458], [8.817, 9.942, 21.991], [7.111, 1.163, 19.341], [1.822, 4.696, 21.991], [3.497, 5.126, 17.584], [8.815, 0.812, 23.464], [1.987, 2.176, 19.016], [5.343, 2.09, 19.349], [1.606, 9.86, 15.831], [7.456, 2.348, 17.436], [1.84, 8.897, 17.936], [9.982, 3.964, 13.493], [10.138, 7.451, 11.434], [3.324, 6.592, 13.579], [5.04, 7.83, 14.022], [1.793, 3.708, 17.132], [8.815, 0.418, 13.235], [7.422, 5.042, 17.715], [6.393, 6.002, 13.535], [8.671, -0.34, 19.855], [6.756, 4.598, 15.466], [9.01, 4.975, 15.27], [6.98, 9.569, 14.675], [5.112, 1.43, 15.668], [3.646, -0.021, 17.77], [-0.063, -0.194, 17.943], [-0.01, 6.678, 15.665], [0.71, 6.081, 13.16]]}, "run_times": ["melt and quench of 2 cells with the learned potential PET-MAD, 64 runs (164 atoms): 2,066 to 4,894 s each on 4 vCPUs (AMD EPYC, Intel Xeon).", "r²SCAN relaxation in VASP, 127 runs (164 atoms): 2,316 to 6,812 s each on 16 vCPUs (AMD EPYC, Intel Xeon).", "HSE06 single point in VASP, 4 runs (164 atoms): 1,960 to 2,099 s each on 16 vCPUs (AMD EPYC)."]}